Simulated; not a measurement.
{"formula": "PrAlO3", "space_group": "R-3c", "property": "the electronic and static permittivities, Born charges and optical vibrations at Γ", "method": {"name": "the dielectric response, starting from the crystal as relaxed in B3LYP", "program": "our DFT code", "run_in": "B3LYP", "as_run": ["Our DFT code calculated the response to a field and the vibrations at Γ by perturbation theory in B3LYP, for the relaxed crystal."], "by_quantity": ["birefringence: B3LYP, of the electrons alone, at long wavelengths; in size", "refractive index: B3LYP, of the electrons alone, at long wavelengths"], "in_general": "Perturbation theory gives the electronic permittivity and, except in most magnets, the Born charges. Where it can't take the ground state's functional, another stands in. Harmonic vibrations give the ions' part. Against measurements, r²SCAN's electronic permittivity was typically 5% off (HSE06's 2%), at worst 31% high or 66% low, and the top frequency 3%. Across 120 crystals, r²SCAN's static permittivity was typically 4% off below 20, and 21% above. Our DFT code gives the electrons' response and force constants. A repeat uses VASP. Our own scripts take slopes where runs give only forces or Berry phases, impose symmetry and sum rules, find the modes, and apply Gonze and Lee's formulas.", "caveats": ["Our PAW files hold the 4f electrons of Pr in the core, as those of a trivalent ion, so its 4f moments and levels are left out unless a method treats that shell by name."]}, "notes": ["Our DFT code calculated the response to a field and the vibrations at Γ by perturbation theory in B3LYP, for the relaxed crystal."], "values": {"electronic_permittivity": 4.05, "static_permittivity": 25.7, "refractive_index": 2.014, "birefringence": 0.022, "lowest_optical_vibration_at_Γ_in_cm⁻¹": 56, "highest_vibration_at_Γ_without_the_longitudinal_shift_in_cm⁻¹": 750, "highest_vibration_at_Γ_with_the_longitudinal_shift_in_cm⁻¹": 750}, "structure": {"cell": {"a": 5.396, "c": 13.082}, "sites": [["Pr", "6a", 0, 0, 0.25], ["Al", "6b", 0, 0, 0], ["O", "18e", 0.4544, 0, 0.25]], "relaxed_in": "B3LYP", "starting_structure": "a calculated one from the Materials Project"}, "notes_on_the_results": {"notes": ["Electronic permittivity ε∞, with the ions held: 4.08 in the plane of a and b and 4.00 along c, with a mean of 4.05. Well below the gap and above the vibrations, the mean gives a refractive index of 2.014, and the birefringence is 0.022, with the lower index for a field along c.", "Born charges in e, as means over directions: Pr +4.20, Al +3.01, O −2.40.", "Static permittivity, with the ions free and the cell held: 21.7 in the plane of a and b and 33.6 along c, with a mean of 25.7. Of the 21.6 that the ions add to the mean, 8.40 comes from the vibration at 144 cm⁻¹ (kinetic energy 56% O, 33% Pr and 11% Al), 8.13 from that at 192 cm⁻¹ (54% O, 32% Pr and 14% Al) and 3.43 from that at 415 cm⁻¹ (67% Al and 32% O). The polar vibrations' mean frequency, weighted by what each adds and taken over inverse squares, is 182 cm⁻¹.", "Optical vibrations at Γ, without the longitudinal shift, run from 56 to 750 cm⁻¹, and number 27. The lowest one's kinetic energy is 86% O and 14% Pr, and the highest one's 100% O. With the field that a long polar wave brings, the polar vibrations reach 717 cm⁻¹ at most, so the highest frequency is still the 750 of one that isn't polar."]}, "run_times": {"this_calculation": ["Our DFT code, B3LYP DFPT Γ-point phonons with their ground state (10 atoms, 108 k-points): 5.2 min on 16 vCPUs (AMD EPYC).", "Our DFT code, B3LYP single point (10 atoms, 3×3×3 k-mesh): 5 s on 16 vCPUs (AMD EPYC).", "Our DFT code, B3LYP DFPT permittivity and Born charges with their ground state, 2 runs (10 atoms): 33 s (3×3×3 k-mesh) and 1.9 min (108 k-points) on 16 vCPUs (AMD EPYC).", "Together these used 2.0 vCPU-hours."]}}